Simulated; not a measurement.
{"formula": "Ag2GaAl6", "space_group": "Immm", "property": "optical response and colour of a metal", "method": {"name": "r²SCAN", "program": "dft", "known_error": "In our tests on 21 metals, its reflectance near 633 nm missed the measured one by 4 percentage points in the median, but by 19 to 28 in copper, TiN and AuAl₂, and in an earlier test by 38 in VN."}, "notes": ["The spectrum is that of independent particles, without local fields or spin–orbit coupling. The free electrons' damping isn't calculated, but taken as 0.1 eV. The transitions between bands are smeared by 0.1 eV, and their lifetimes, which would smooth peaks and dips, are left out.", "A reflectance is a flat surface's at normal incidence, and the colour is that of its mirror reflection in daylight. They and ε are means over polarisations. The film is free-standing and has that mean ε, and the sunlight is AM1.5G. The sphere is far smaller than the wavelength, and a value for a range is a mean over photon energy.", "r²SCAN puts the filled d bands of Ag too high, so any transitions from them begin too low, in a true metal by some tenths of an eV.", "The lowest plasmon is taken as the first energy at which ε₁ rises through zero with an ε₂ under 2, or under 5 if that zero is sharp. The strongest peak of energy loss can lie far higher. Over 8 eV ε₁ often grazes zero, so the plasmon can be many eV wide, and another zero could have counted. Its energy hasn't been tested against measurement."], "structure": {"cell": {"a": 4, "b": 8.453, "c": 8.814}, "sites": [["Ag", "4g", 0, 0.329, 0], ["Ga", "2a", 0, 0, 0], ["Al", "4i", 0, 0, 0.3386], ["Al", "8l", 0, 0.3348, 0.3277]], "relaxed_in": "r²SCAN", "starting_structure": "a calculated one from the Alexandria database"}, "values": {"unscreened_plasma_energy_of_free_electrons_eV": 8.77, "least_unscreened_plasma_energy_over_polarisations_eV": 7.99, "polarisation_of_plasmon_and_onset": "along a", "lowest_plasmon_eV": 14.98, "interband_onset_eV": null, "reflectance_percent": {"450 nm": 83, "550 nm": 81, "633 nm": 81, "650 nm": 81}, "permittivity_at_633_nm": {"ε1": -31, "ε2": 27}, "interband_ε2": {"0.5 eV": 158, "0.75 eV": 88, "1 eV": 55, "1.25 eV": 39, "1.5 eV": 33, "2 eV": 26, "3 eV": 10, "5 eV": 2.2}, "plasmonic_quality_−ε1/ε2_at_633_nm": 1.2, "colour_CIELAB": {"L*": 92, "a*": 0, "b*": -1, "C*": 1}, "sunlight_absorbed_by_an_opaque_piece_percent": 15, "daylight_through_a_10_nm_film_percent": 11, "width_of_hyperbolic_range_eV": 0.0, "absorption_of_a_small_sphere_in_water_um2_per_um3": {"400 to 700 nm": 5.7, "700 to 1350 nm": 1.4}, "mean_interband_ε2_from_800_to_2500_nm": 66}, "ground_state": {"method": "r²SCAN", "program": "dft", "energy_above_hull_meV_per_atom": 87, "magnetic_order": "none"}, "notes_on_the_results": {"notes": ["The free electrons' plasma energy is 8.77 eV (9.6 along a, 8.6 along b and 8.0 along c). The plasmon is given for light polarised along a, where the crystal conducts best. With the transitions between bands, the lowest plasmon lies at 14.98 eV, where that polarisation's ε₁ rises through zero and ε₂, with the free electrons' part, is 0.35.", "For light polarised along a, the ε₂ of the transitions between bands is already over 1 at 0.3 eV, the lowest energy that is looked at, so no onset is given. A clear window, in which it stays under 1 just above the plasmon, is looked for only where the plasmon lies under 5 eV.", "At 633 nm, depending on the polarisation, it reflects 83% along a, 78% along b and 81% along c, a contrast of 4 points by the unrounded values.", "The absorption of a small sphere of it in water has no strong, clear peak between 0.5 and 5 eV, but rises to 73 μm² per μm³ by 5 eV. The sphere's plasmon needs ε₁ near −3.5 and a small ε₂.", "The remaining notes are on the crystal's structure and ground state.", "The crystal's relaxation began in space group C2/m with 9 atoms in the primitive cell, and ended within 0.03 Å of the higher symmetry of space group Immm."]}, "run_times": {"this_property": ["r²SCAN single point with independent-particle optics (9 atoms, 375 k-points, 81 bands, k·p interpolation between the k-points): 2.3 min on 4 vCPUs (AMD EPYC)."]}}